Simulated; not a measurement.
{"formula": "VRh3Al2", "space_group": "P4/mmm", "property": "orbital make-up of the electronic states", "method": {"name": "r²SCAN, with Löwdin's projections of the states", "program": "our DFT code", "known_error": "In our tests on 61 crystals, our DFT code and VASP agreed within 0.05 eV on a centre and 1 point on a share nine times in ten, but another choice of orbitals often changes a share by 10 to 60% of itself, and typically moves a centre by 0.1 eV, or by 0.3 for an early metal's d and 0.7 for a metal's p."}, "notes": ["Our DFT code projects the states on free atoms' orbitals, made orthogonal by Löwdin's method, and our own script averages over energy, so counts and shares are approximate.", "A shell's centre is the mean energy of the middle 80% of its filled states, over all its element's atoms, and its marks are the means around their 10% and 90% points. Its count includes its share of the bonds, so a formally empty shell has one too.", "Energies are from the Fermi level, and states are counted down to −12 eV, or −17 for V 3d and Al 3p. A shell may have gaps between its marks, so its centre is a mean and needn't be a level. Weight in a distant band can pull a mark far out, and the centre too.", "Densities of states are of both spins, and are converged to about 5%, except beside narrow peaks and in dips. Those at the Fermi level are averaged over about 0.1 eV, so beside a steep edge they take in its tail.", "The rest of the states lies in shells that aren't named, such as most elements' outer s, or in no orbital, as between the atoms. Most metals' empty p shells aren't projected on, so their neighbours' counts and shares take in part of that weight.", "The remaining notes are on the crystal's structure and ground state.", "r²SCAN can give a metal moments that are too large, or that the real one lacks, and can choose the wrong order."], "caution": "The crystal's structure or ground state is in some doubt; see the notes after the results.", "values": {"filled_shells": {"V 3d": {"electrons_per_atom": 3.7, "centre_eV": -2.11, "lower_mark_eV": -4.5, "upper_mark_eV": -0.4}, "Rh 4d": {"electrons_per_atom": 8.4, "centre_eV": -3.29, "lower_mark_eV": -5.4, "upper_mark_eV": -1.5}, "Al 3p": {"electrons_per_atom": 2.1, "centre_eV": -4.49, "lower_mark_eV": -7.8, "upper_mark_eV": -1.3}}, "states_at_the_fermi_level_per_eV_per_atom": 0.36, "mean_states_per_eV_per_atom_in_ranges_from_the_fermi_level": {"−1.5 to 0 eV": 0.52, "−0.3 to 0 eV": 0.39, "0 to 0.3 eV": 0.45, "0 to 1.5 eV": 0.72}, "shares_at_the_fermi_level_percent": {"V 3d": 43, "Rh 4d": 40, "Al 3p": 8, "the rest": 8}, "states_at_the_fermi_level_per_eV_per_atom_of_its_element": {"V 3d": 0.93, "Rh 4d": 0.29, "Al 3p": 0.089}}, "structure": {"cell": {"a": 2.882, "c": 9.668}, "sites": [["V", "1a", 0, 0, 0], ["Rh", "1d", 0.5, 0.5, 0.5], ["Rh", "2h", 0.5, 0.5, 0.1793], ["Al", "2g", 0, 0, 0.3386]], "relaxed_in": "r²SCAN", "starting_structure": "a calculated one from the Alexandria database"}, "ground_state": {"method": "r²SCAN", "program": "our DFT code", "energy_above_hull_meV_per_atom": 24, "magnetic_order": "antiferromagnetic"}, "notes_on_the_results": {"notes": ["Within 1.5 eV of the Fermi level the density of states, per eV and atom and averaged over about 0.1 eV, is highest (1.04) at +1.20 eV. Within 1.5 eV of the Fermi level it is lowest (0.36) at the Fermi level.", "The remaining notes are on the crystal's structure and ground state.", "In its magnetic order, a distortion shifts atoms by up to 0.04 Å, which is averaged out in the structure that is given."]}, "run_times": {"this_property": ["Our DFT code, r²SCAN single point with density of states (24 atoms, 180 k-points, 896-point k-mesh for the density of states, spin-polarised): 2.4 min on 16 vCPUs (Intel Xeon)."]}}